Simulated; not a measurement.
{"material": "amorphous Al₀.₇Lu₀.₃O₀.₉₁N₀.₃₉ on GaN", "family": "amorphous insulators on GaN and silicon carbide", "design": {"channel": "GaN", "host": "Al", "guest": "Lu", "share": 0.3, "nitrogen": 0.3}, "what": "band alignment of amorphous Al₀.₇Lu₀.₃O₀.₉₁N₀.₃₉ on GaN(0001)", "method": "The line-up is the mean of 10 stacks in r²SCAN, and the insulator's edges are the median of 6 vibrating cells in dielectric-dependent PBE0. All were quenched with the learned potential PET-MAD. The channel's edges are HSE06's, with spin–orbit coupling. The code is our DFT code, but for the channel's lattice and spin–orbit shift and the permittivity, which are VASP's. The interfaces are abrupt, with no interlayer. A stack has a gap if r²SCAN gives it over 0.3 eV at its one k-point. The others are averaged in, and the barriers are unsound if they are the majority. The optical permittivity is from r²SCAN in VASP.", "check_against_measurements": {"summary": "Barriers for holes were compared with 18 photoemission values from three groups, mostly of simple oxides on GaN. A change of insulator within one group's values was 0.63 eV off, against 1.03 eV for predicting no change, but among the metal oxides alone it was hardly better than predicting no change. Barriers for electrons failed the same check (1.6 eV off, no better than no change), and oxynitrides, the interface's own dipole and the other properties are unchecked.", "properties": {"barrier for holes": {"bar": "missed, with an error in a change of 0.63 eV, where 0.5 was allowed and predicting no change gives 1.03", "least_change_taken_as_resolved": "0.65 eV"}}, "failed": {"barrier for electrons": "an error in a change of 1.63 eV, against a bar of 0.50 and 1.60 for predicting no change"}}, "known_limit": "Against 12 measured cases on GaN and SiC, ten of this method's conduction edges were within about 0.8 eV, as often high as low. MgO's was about 3 eV too low, and that of an oxide of Al and Ti 1.5 eV too high. So a change in the barrier for electrons between insulators was no better than predicting none.", "caveats": ["By our own rule, a cell is partly crystallised if its cations' strongest Bragg peak is over half a perfect crystal's. Glassy ones have 0.15 to 0.4 of it, and some lie between.", "The hybrid's gaps of these glasses can miss those of real films by about 2 eV either way. Silica's is 9.9 eV against a measured 8.9 (Afanas'ev and Stesmans, 2000), and MgO's barriers on GaN are 2.3 eV for holes and 0.1 for electrons, against a measured 1.2 and 2.8 (Supardan and colleagues, 2019)."], "against_photoemission": "This very pair wasn't compared. In the check's Al₂O₃ on GaN, the insulator's conduction edge over the channel's valence edge is 0.13 eV above the median of 3 series of measurements (whose values span 0.8 eV), and the barrier for holes is within 0.1 eV of the median of 2 series of measurements (whose values span 0.8 eV). Nitrogen moves the valence edge, and this design may miss by another amount.", "percent_of_stacks_with_a_gap": 90.0, "channel_gap_ev": 3.154, "values": {"electron_barrier_ev": 1.542, "hole_barrier_ev": 0.227, "insulator_gap_ev": 4.924}, "standard_errors_of_sampling": {"electron_barrier_ev": 0.134, "hole_barrier_ev": 0.134, "insulator_gap_ev": 0.036}, "partly_crystallised_but_counted_with_the_rest": {"stacks": "0 of 10", "cells_of_the_glass": "0 of 6"}, "definitions": "The barrier for holes is the channel's valence edge less the insulator's, and that for electrons is the insulator's conduction edge less the channel's. By our own rule, the glass's valence edge passes over one filled level for every 20 anions, which in oxides usually puts it 0.2 to 0.7 eV under the highest, and with nitrogen can put it further. Its conduction edge passes over up to as many empty levels that are spread over fewer than ten atoms.", "run_times": ["r²SCAN and HSE06 on the channel's crystal in our DFT code (4 atoms): 11 s on 16 vCPUs (Intel Xeon).", "melt, quench and vibrations of the glass with PET-MAD, 6 runs (122 atoms): 2,186 to 2,506 s each on 4 vCPUs (AMD EPYC).", "r²SCAN relaxation of the glass in our DFT code, 6 runs (122 atoms): 172 to 627 s each on 16 vCPUs (AMD EPYC, Intel Xeon).", "levels of the glass in our DFT code, once with HSE06 and twice with dielectric-dependent PBE0, 6 runs (122 atoms): 349 to 1,101 s each on 16 vCPUs (AMD EPYC, Intel Xeon).", "melt and quench of the insulator on the channel with PET-MAD, 10 runs (298 atoms): 1,158 to 2,113 s each on 16 vCPUs (AMD EPYC).", "r²SCAN relaxation of the stack in our DFT code, 10 runs (388 atoms): 337 to 1,440 s each on 16 vCPUs (AMD EPYC, Intel Xeon)."]}